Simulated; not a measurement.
{"series": "Loss of X from Ti(NMe2)2X2 as a radical, in the gas", "what_changes": "the ligand X", "about": "These values are gathered from the members' own records, and the series may have further members that aren't given here. A pair of members is compared in the methods that have both. The methods disagree on it if two put it in opposite orders, each by more than any stated margin, and it's otherwise too close to tell if one is within that margin. Signs are counted likewise. A percentage is null where the mean size is within the margin. Agreement between methods doesn't show that they're right.", "quantities": [{"quantity": "the reaction's enthalpy at 298 K, in kJ/mol", "methods_and_checks": ["Single points, in Gaussian bases, on PBE0-D3(BJ) structures, with shared vibrational and spin–orbit terms. CCSD(T) is in a triple-zeta basis, with MP2's correction to quadruple zeta. A member may never have been made. The check that follows covers only the members that are marked as within it. On 30 measured transition metals' bond enthalpies (nearly all to F, Cl or methyl, and none of them to Zr or Hf), ωB97M-V is off by a mean of 18 kJ/mol (4.8%), and passes the marks that were set beforehand."], "members": [{"member": "TiCl2(NMe2)2 (X = Cl)", "note": "It's within the check.", "ωB97M-V": 425.7, "PBE0-D3(BJ)": 434.5, "r²SCAN-D4": 461.6, "ωB97M(2)": 450.0, "CCSD(T)": 448.7}, {"member": "Ti(NH2)2(NMe2)2 (X = NH2, amido)", "ωB97M-V": 358.6, "PBE0-D3(BJ)": 356.3, "r²SCAN-D4": 367.8, "ωB97M(2)": 376.4, "CCSD(T)": 379.4}, {"member": "Ti(NMe2)2(OH)2 (X = OH, hydroxo)", "ωB97M-V": 455.4, "PBE0-D3(BJ)": 453.5, "r²SCAN-D4": 475.9, "ωB97M(2)": 473.2, "CCSD(T)": 476.7}, {"member": "Ti(NMe2)2(OiPr)2 (X = OiPr, isopropoxo)", "note": "ωB97M-V's reaction energy is 32 kJ/mol below CCSD(T)'s 462 (both electronic), so the main value is unsure.", "ωB97M-V": 418.7, "PBE0-D3(BJ)": 415.0, "r²SCAN-D4": 431.7, "ωB97M(2)": 441.7, "CCSD(T)": 451.1}], "agreement": {"margin": 4.0, "all methods": {"on_each_member's_sign": {"agree": 4, "disagree": 0}, "on_each_pair's_order": {"agree": 5, "disagree": 0, "too_close_to_tell": 1}}, "PBE0-D3(BJ) against ωB97M-V": {"on_each_member's_sign": {"agree": 4, "disagree": 0}, "on_each_pair's_order": {"agree": 6, "disagree": 0}, "mean_difference": 0.225, "mean_absolute_difference_as_percent_of_the_mean_size": 1.0, "mean_absolute_difference_in_changes_between_members_as_percent_of_their_mean_size": 12.7}, "r²SCAN-D4 against ωB97M-V": {"on_each_member's_sign": {"agree": 4, "disagree": 0}, "on_each_pair's_order": {"agree": 6, "disagree": 0}, "mean_difference": 19.7, "mean_absolute_difference_as_percent_of_the_mean_size": 4.7, "mean_absolute_difference_in_changes_between_members_as_percent_of_their_mean_size": 29.5}, "ωB97M(2) against ωB97M-V": {"on_each_member's_sign": {"agree": 4, "disagree": 0}, "on_each_pair's_order": {"agree": 6, "disagree": 0}, "mean_difference": 20.7, "mean_absolute_difference_as_percent_of_the_mean_size": 5.0, "mean_absolute_difference_in_changes_between_members_as_percent_of_their_mean_size": 8.3}, "CCSD(T) against ωB97M-V": {"on_each_member's_sign": {"agree": 4, "disagree": 0}, "on_each_pair's_order": {"agree": 5, "disagree": 0, "too_close_to_tell": 1}, "mean_difference": 24.4, "mean_absolute_difference_as_percent_of_the_mean_size": 5.9, "mean_absolute_difference_in_changes_between_members_as_percent_of_their_mean_size": 12.3}}}, {"quantity": "the length of the bond that breaks, in Å", "methods_and_checks": ["Relaxed in PBE0-D3(BJ), in the DFT code. On 33 measured gas-phase bond lengths, PBE0-D3(BJ) is off by a mean of 0.009 Å (0.5%), and passes the marks that were set beforehand."], "members": [{"member": "TiCl2(NMe2)2 (X = Cl)", "PBE0-D3(BJ)": 2.241}, {"member": "Ti(NH2)2(NMe2)2 (X = NH2, amido)", "PBE0-D3(BJ)": 1.913}, {"member": "Ti(NMe2)2(OH)2 (X = OH, hydroxo)", "PBE0-D3(BJ)": 1.829}, {"member": "Ti(NMe2)2(OiPr)2 (X = OiPr, isopropoxo)", "PBE0-D3(BJ)": 1.805}]}]}